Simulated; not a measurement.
{"formula": "PtTe5", "space_group": "Cmmm", "property": "one free layer's structure and bands, and the energy to peel it off the crystal", "method": {"name": "r²SCAN+rVV10", "program": "dft", "known_error": "In our tests its exfoliation energies lay within the wide scatter of measurements for three crystals and 35% under the one measurement for a fourth, and of gapless layers only graphene has been compared, whose work function it put 0.3 eV too low."}, "notes": ["The layer's values leave out spin–orbit coupling.", "The shortest contact between the crystal's layers is Te–Te.", "The layer was relaxed with about 14 Å of vacuum between its images, keeping its symmetry, and wasn't tested for distortions or unstable vibrations. Its cell is converged to about 0.3% by its stress, with any steps made between relaxations in fixed cells.", "The space group and the ground state are the bulk crystal's, as are the sizes of the errors in the later notes, though their warnings about the method hold for the layer too."], "caution": "Some of these results are doubtful; see the notes after them.", "values": {"exfoliation_energy_meV_per_Å2": 19.9, "exfoliation_energy_meV_per_atom": 81, "exfoliation_energy_from_a_better_stacking_meV_per_Å2": 24.2, "layer_band_gap_eV": 0.0, "layer_states_at_fermi_level_per_eV_per_atom": 0.25, "layer_work_function_eV": 4.41, "layer_magnetic_order": "none", "layer_thickness_between_outermost_nuclei_Å": 4.42, "layer_strain_when_freed_percent": {"least": -0.6, "greatest": 0.1}, "layer_spacing_in_the_crystal_Å": 7.39, "shortest_contact_between_layers_Å": 3.58}, "structure": {"free_layer": {"layer_group_in_its_standard_setting": "pmmm", "cell": {"a": 4.0, "b": 6.047, "gamma": 90.0}, "columns": ["element", "x", "y", "height_Å"], "atoms": [["Pt", 0.0, 0.0, 0.0], ["Te", 0.5, 0.5, -2.211], ["Te", 0.5, 0.0, -1.774], ["Te", 0.0, 0.5, 0.0], ["Te", 0.5, 0.0, 1.774], ["Te", 0.5, 0.5, 2.211]], "relaxed_in": "r²SCAN+rVV10"}, "bulk_crystal": {"cell": {"a": 4.025, "b": 14.781, "c": 6.042}, "sites": [["Pt", "2a", 0, 0, 0], ["Te", "2d", 0, 0, 0.5], ["Te", "4i", 0, 0.3802, 0], ["Te", "4j", 0, 0.35, 0.5]], "relaxed_in": "r²SCAN+rVV10", "starting_structure": "a calculated one from the Alexandria database"}}, "ground_state": {"method": "r²SCAN+rVV10", "program": "dft", "energy_above_hull_meV_per_atom": 80, "magnetic_order": "none"}, "notes_on_the_results": {"notes": ["By an estimate from runs of rigid layers, the crystal would gain 4.3 meV/Å² by sliding its layers to another stacking.", "The remaining notes are on the crystal's structure and ground state.", "Another structure of this formula, one from Alexandria in space group P2/m, lies 42 meV per atom below the crystal."]}, "run_times": {"this_property": ["r²SCAN+rVV10 single point, 26 runs (6 atoms): from 11 s to 31 s (both of those: 1,134 k-points) on 16 vCPUs (AMD EPYC), summing to 8.6 min.", "r²SCAN+rVV10 single point, 2 runs (6 atoms, 126 k-points, cell with vacuum): 25 s each on 4 vCPUs (AMD EPYC).", "r²SCAN+rVV10 relaxation in a fixed cell, 4 runs (6 atoms, 126 k-points, cell with vacuum): from 14 s to 18 s (both of those: 4 steps) on 16 vCPUs (AMD EPYC), summing to 63 s.", "r²SCAN+rVV10 single point with band energies (6 atoms, 126 k-points, bands at 130 k-points, cell with vacuum): 13 s on 16 vCPUs (AMD EPYC).", "Together these used 2.7 vCPU-hours."]}}